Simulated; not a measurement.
{"formula": "NaBr", "space_group": "Fm-3m", "property": "an insulator's gap by self-consistent GW, the same whatever the starting functional", "method": {"name": "QSGW, starting from the crystal as relaxed in r²SCAN+rVV10", "program": "VASP 6.6.1; our DFT code", "as_run": ["QSGW, by VASP on top of our DFT code's G₀W₀, on the structure that r²SCAN+rVV10 relaxed in our DFT code, without spin–orbit coupling or phonons. Starting from HSE06, the levels and orbitals are iterated in both G and the screening."], "by_quantity": ["band gap, least direct gap: QSGW"], "in_general": "Quasiparticle self-consistent GW iterates the levels and orbitals until they reproduce themselves, so it doesn't depend on the starting functional. Its screening lacks the attraction between electrons and holes and is too weak, so its gaps were 0.55 eV wider than measured ones on average over 154 crystals (Großmann and colleagues, 2025). Spin–orbit coupling and phonons, which both narrow gaps, are left out. Our DFT code calculates the first step and VASP the further cycles. Our own scripts extrapolate the first step in plane waves and k-points, add the cycles' change, corrected for their coarse mesh, and interpolate onto denser bands."}, "notes": ["QSGW, by VASP on top of our DFT code's G₀W₀, on the structure that r²SCAN+rVV10 relaxed in our DFT code, without spin–orbit coupling or phonons. Starting from HSE06, the levels and orbitals are iterated in both G and the screening."], "values": {"band_gap_by_QSGW_in_eV": 8.28, "least_direct_gap_by_QSGW_in_eV": 8.28}, "structure": {"cell": {"a": 5.897}, "sites": [["Na", "4a", 0, 0, 0], ["Br", "4b", 0.5, 0.5, 0.5]], "relaxed_in": "r²SCAN+rVV10", "starting_structure": "a measured one from the Crystallography Open Database"}, "notes_on_the_results": {"notes": ["Band gap by QSGW: 8.28 eV, direct, at Γ.", "Between the two edge states HSE06 gives a gap of 5.50 eV, one step of GW from it gives 7.48 and QSGW gives 8.28."], "on_the_method": {"caveats": ["The numerical error is about ±0.11 eV, its largest part from the cycles' basis."], "uncertainty_of_the_calculation": {"band gap": "0.11 eV"}}}, "run_times": {"this_calculation": ["Our DFT code, G₀W₀@HSE06 quasiparticle energies with their ground state, 2 runs (2 atoms, 124 bands, 100 eV screening cutoff): 17 s (4×4×4 k-mesh) and 34 s (128 k-points) on 4 vCPUs (Intel Xeon).", "Our DFT code, G₀W₀@r²SCAN quasiparticle energies with their ground state, 4 runs (2 atoms, 2×2×2 k-mesh): from 2 s (124 bands, 100 eV screening cutoff) to 3.5 min (1,724 bands, 600 eV screening cutoff) on 4 vCPUs (Intel Xeon), summing to 5.8 min."]}}